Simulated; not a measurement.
{"molecule": "Ru(PF3)3", "what": "How tris(trifluorophosphine)ruthenium ionises, takes up an electron and breaks into ions, in the gas", "formula": "F9P3Ru", "ligands": {"PF3": "trifluorophosphine"}, "about": "Each species is calculated as one molecule in vacuum, in its lowest form found. Molecules are chosen to fill series, and some have never been made.", "series": ["The ions of M(PF3)3, in the gas", "The ions of RuHₙ(PF3)3, in the gas", "The ions of Ru(CO)₃₋ₙ(PF3)ₙ, in the gas", "The ions of Ru(PF3)ₙ, in the gas", "Ions by the loss of PF3 from M(PF3)3, in the gas", "Ions by the loss of PF3 from RuHₙ(PF3)3, in the gas", "Ions by the loss of PF3 from Ru(PF3)ₙ, in the gas"], "method": {"program": "PySCF 2.15.1, with density fitting. Our own code converges most of its orbitals, by direct minimisation, moves the atoms, and does some of its sums in a faster order.", "structures": "Relaxed in ωB97X-D3(BJ) and def2-TZVP (def2-SVP on C and H past 12 atoms), with core potentials beyond Kr, and with diffuse s and p functions for an anion. Differences of its forces gave the harmonic vibrations. Hirshfeld's charges and spins rest on spherical, spin-restricted Hartree–Fock atoms in their ground configurations, with fractional fillings.", "search": "A neutral's shapes, conformers and spins were searched with the learned potential OrbMol-v2, and then with DFT. Each ion was relaxed in its likely spins, first in def2-SVP, from the neutral's structure, from forms that the potential proposed and, with up to 8 atoms, from stretched and bent ones. It's the lowest form that any start reached, even if its bonds changed. Other isomers weren't searched for, and may lie lower.", "energies": "Differences of single points on those structures, with all electrons and scalar relativity (X2C), in x2c-TZVPPall with diffuse s, p and d functions (on H, x2c-TZVPall with a diffuse s). Each electronic state is the lowest found in ωB97X-D3(BJ), and the other methods start from it. Open shells are unrestricted, and so is a singlet where that was found to lower it. The main method is ωB97M-V, whose VV10 term is added after convergence, and B2GP-PLYP is a double hybrid. Each species has the spin that is lowest in ωB97M-V, unless all three other functionals put another lower. PBE0, and r²SCAN more so, tend to spread a hole or an extra electron too widely, which makes such ions too stable. An anion counts only if it holds its electron, in ωB97M-V and at its own structure, since the energy of one that doesn't depends on the basis.", "shared_terms": "Every method's value includes the same spin–orbit shift, from two-component X2C with Boettger's screening, in a split-valence basis, with 30% exact and 70% non-collinear Slater exchange, whose spin part is scaled where a transition metal's spin would otherwise change. In tests that scaling itself lowered a state by up to 0.14 eV (2% of an ionisation energy), and which states had it isn't recorded. The shift can also miss much of a degenerate level's lowering, which matters most in small radicals of heavy metals. Adiabatic values and thresholds are for 0 K, with the same unscaled zero-point energies. Vertical ones have none. An affinity is positive where the anion lies below the neutral.", "neutrals_whose_search_was_refined_in_PBE0-D3(BJ)_in_dft": ["Ru(PF3)3", "Ru(PF3)2", "PF3"]}, "checks_against_measurements": ["On 24 measured vertical ionisation energies of transition metals' compounds (d⁰ and d¹⁰ halides and oxides, metallocenes and two carbonyls), ωB97M-V is off by a mean of 0.22 eV (2.3%), which passes the limit of 5% that was set beforehand, as do its trends. It had no case like this one, so this counts as unchecked.", "On 23 measured adiabatic ionisation energies of transition metals' compounds (small oxides, carbonyls, Cp compounds and three monofluorides), ωB97M-V is off by a mean of 0.22 eV (2.9%), which passes the limit of 5% that was set beforehand, as do its trends. It had no case like this one, so this counts as unchecked.", "On 36 measured adiabatic electron affinities of transition metals' compounds (mostly oxides and carbonyls, with only two halides), ωB97M-V is off by a mean of 0.20 eV (9.8%), which passes the limit of 12% that was set beforehand, as do its trends. It had no case like this one, so this counts as unchecked.", "On 14 measured vertical detachment energies (two thirds of them of metal halides' closed-shell anions), ωB97M-V is off by a mean of 0.13 eV (2.7%), but that is too few to judge. It gave no value for 1 more. Its mean signed error is -2.0%, and its largest is 0.22 eV. Its differences between related molecules are 17% off, and 5 of the 5 that are clearly not zero have the right sign. The other methods' mean errors are PBE0-D3(BJ) 11.1% on 14, r²SCAN-D4 15.0% on 14, B2GP-PLYP-D3(BJ) 5.4% on 14, CCSD(T) 1.2% on 14.", "On 16 measured thresholds of dissociative ionisation (of halomethanes, three hydrides and three carbonyls), ωB97M-V is off by a mean of 0.25 eV (2.1%), which passes the limit of 3% that was set beforehand, as do its trends. It had no case like this one, so this counts as unchecked.", "Vertical affinities and the other thresholds have no check of their own."], "check_of_the_search": "120 of these molecules, of up to 25 atoms, were drawn at random and calculated again from other starts, with twice the search. Of 63 main-group ones, 59 kept their ionisation energies and adiabatic affinity within 0.05 eV (about 0.5% of an ionisation energy), and in 1 a value changed by over 0.2 eV or only one search found the ion. Of 57 with a transition metal, 54 kept their ionisation energies and adiabatic affinity within 0.05 eV (about 0.5% of an ionisation energy), and in none a value changed by over 0.2 eV or only one search found the ion.", "check_in_a_second_code": "Psi4 1.11 repeated ωB97M-V's single points for 56 small molecules drawn at random, from its own first guess and with no search for the electronic state. Of 99 adiabatic ionisation energies and affinities, 88 agree within 0.02 eV (about 0.2% of an ionisation energy, or 1% of an affinity), and 9 differ by over 0.1 eV. In 8 of those Psi4's total energies are the higher, as they would be if it stopped in a higher state. The median difference is 0.3 meV. ", "doubts": ["Some of these results are doubtful; see the notes after them."], "ionisation": {"vertical_ionisation_energy": {"eV": {"ωB97M-V": 8.45, "PBE0-D3(BJ)": 8.44, "r²SCAN-D4": 8.35, "B2GP-PLYP-D3(BJ)": 8.8}, "agreement": "They agree on its sign, and span 0.45 eV (5% of ωB97M-V's).", "of_which_eV": {"spin–orbit": -0.01}}, "adiabatic_ionisation_energy": {"eV": {"ωB97M-V": 7.24, "PBE0-D3(BJ)": 7.3, "r²SCAN-D4": 7.38, "B2GP-PLYP-D3(BJ)": 7.66}, "agreement": "They agree on its sign, and span 0.42 eV (6% of ωB97M-V's).", "of_which_eV": {"zero-point": 0.02, "spin–orbit": -0.01}}, "the_ion's_relaxation_from_the_neutral's_structure_in_ωB97M-V_eV": -1.24, "the_orbital_that_is_emptied_in_ωB97M-V": {"percent_on": {"Ru 4d": 65, "P 3p": 14, "P 3s": 9, "F 2p": 6, "beyond the free atoms' filled and partly filled shells": 4}, "rms_radius_Å": 1.6, "without_that_electron_it_is_a": "doublet"}}, "attachment": {"vertical_electron_affinity": {"eV": {"ωB97M-V": 1.8, "PBE0-D3(BJ)": 1.87, "r²SCAN-D4": 1.88, "B2GP-PLYP-D3(BJ)": 2.06}, "agreement": "They agree on its sign, and span 0.26 eV (14% of ωB97M-V's).", "of_which_eV": {"spin–orbit": 0.0}}, "adiabatic_electron_affinity": {"eV": {"ωB97M-V": 2.54, "PBE0-D3(BJ)": 2.54, "r²SCAN-D4": 2.58, "B2GP-PLYP-D3(BJ)": 2.65}, "agreement": "They agree on its sign, and span 0.11 eV (4% of ωB97M-V's).", "of_which_eV": {"zero-point": 0.06, "spin–orbit": 0.0}}, "anion's_vertical_detachment_energy": {"eV": {"ωB97M-V": 3.2, "PBE0-D3(BJ)": 3.23, "r²SCAN-D4": 3.19, "B2GP-PLYP-D3(BJ)": 3.54}, "agreement": "They agree on its sign, and span 0.35 eV (11% of ωB97M-V's).", "of_which_eV": {"spin–orbit": -0.01}}, "the_ion's_relaxation_from_the_neutral's_structure_in_ωB97M-V_eV": -0.67, "the_extra_electron's_orbital_in_the_relaxed_anion_in_ωB97M-V": {"percent_on": {"Ru 4d": 48, "P 3p": 20, "P 3s": 15, "F 2p": 7, "beyond the free atoms' filled and partly filled shells": 8}, "rms_radius_Å": 1.8, "note": "One of the two states is a broken-symmetry singlet, which can make this orbital too local.", "without_that_electron_it_is_a": "singlet"}}, "breaking": {"a_threshold_is": "The least energy that an electron has to bring, for two parts at rest in their lowest forms. An ion can appear later than that, since no barrier or rate of breaking is calculated, and attachment happens only at the molecule's resonances, which aren't calculated either. A negative threshold means that the step gives out energy. To break a bond into neutrals or an ion pair, an electron usually has to excite the molecule first, which can take several eV more than the energy given. Only the breaks that are listed were calculated, and another, such as one within a ligand or the loss of H2 or HX, may need less.", "breaks": [{"parts": [{"species": "Ru(PF3)2", "name": "bis(trifluorophosphine)ruthenium", "spins": {"Ru(PF3)2": "triplet", "Ru(PF3)2⁺": "doublet", "Ru(PF3)2⁻": "doublet"}, "in_ωB97M-V_eV": {"adiabatic ionisation energy": 7.13, "adiabatic electron affinity": 1.9}}, {"species": "PF3", "name": "phosphorus trifluoride", "spins": {"PF3": "singlet", "PF3⁺": "doublet", "PF3⁻": "doublet"}, "in_ωB97M-V_eV": {"adiabatic ionisation energy": 11.4, "adiabatic electron affinity": -0.36}}], "thresholds": [{"bond dissociation energy at 0 K": "Ru(PF3)3 → Ru(PF3)2 + PF3", "eV": {"ωB97M-V": 1.54, "PBE0-D3(BJ)": 1.7, "r²SCAN-D4": 1.81, "B2GP-PLYP-D3(BJ)": 2.05}, "agreement": "They agree on its sign, and span 0.51 eV (33% of ωB97M-V's).", "of_which_eV": {"zero-point": -0.08, "spin–orbit": 0.0}}, {"dissociative ionisation": "e⁻ + Ru(PF3)3 → Ru(PF3)2⁺ + PF3 + 2 e⁻", "eV": {"ωB97M-V": 8.67, "PBE0-D3(BJ)": 8.87, "r²SCAN-D4": 8.98, "B2GP-PLYP-D3(BJ)": 9.26}, "agreement": "They agree on its sign, and span 0.59 eV (7% of ωB97M-V's).", "of_which_eV": {"zero-point": -0.04, "spin–orbit": 0.0}, "dissociation_energy_of_Ru(PF3)3⁺_into_these_in_ωB97M-V_eV": 1.43}, {"dissociative ionisation": "e⁻ + Ru(PF3)3 → Ru(PF3)2 + PF3⁺ + 2 e⁻", "eV": {"ωB97M-V": 12.94, "PBE0-D3(BJ)": 12.88, "r²SCAN-D4": 12.83, "B2GP-PLYP-D3(BJ)": 13.3}, "agreement": "They agree on its sign, and span 0.47 eV (4% of ωB97M-V's).", "of_which_eV": {"zero-point": -0.05, "spin–orbit": 0.0}, "dissociation_energy_of_Ru(PF3)3⁺_into_these_in_ωB97M-V_eV": 5.7}, {"dissociative attachment": "e⁻ + Ru(PF3)3 → Ru(PF3)2⁻ + PF3", "eV": {"ωB97M-V": -0.36, "PBE0-D3(BJ)": -0.21, "r²SCAN-D4": -0.15, "B2GP-PLYP-D3(BJ)": -0.16}, "agreement": "They agree on its sign, and span 0.21 eV (58% of ωB97M-V's).", "of_which_eV": {"zero-point": -0.13, "spin–orbit": -0.01}, "dissociation_energy_of_Ru(PF3)3⁻_into_these_in_ωB97M-V_eV": 2.18}, {"dissociative attachment": "e⁻ + Ru(PF3)3 → Ru(PF3)2 + PF3⁻", "eV": {"ωB97M-V": 1.91, "PBE0-D3(BJ)": 1.9, "r²SCAN-D4": 1.98, "B2GP-PLYP-D3(BJ)": 2.39}, "agreement": "They agree on its sign, and span 0.49 eV (26% of ωB97M-V's).", "of_which_eV": {"zero-point": -0.17, "spin–orbit": 0.0}, "dissociation_energy_of_Ru(PF3)3⁻_into_these_in_ωB97M-V_eV": 4.44}, {"ion pair": "e⁻ + Ru(PF3)3 → Ru(PF3)2⁺ + PF3⁻ + e⁻", "eV": {"ωB97M-V": 9.03, "PBE0-D3(BJ)": 9.08, "r²SCAN-D4": 9.15, "B2GP-PLYP-D3(BJ)": 9.6}, "agreement": "They agree on its sign, and span 0.57 eV (6% of ωB97M-V's).", "of_which_eV": {"zero-point": -0.12, "spin–orbit": 0.0}}]}], "notes": ["In ωB97M-V the lowest dissociative ionisation here is e⁻ + Ru(PF3)3 → Ru(PF3)2⁺ + PF3 + 2 e⁻, at 8.67 eV. It's the lowest in the other methods too.", "In ωB97M-V the lowest dissociative attachment here is e⁻ + Ru(PF3)3 → Ru(PF3)2⁻ + PF3, at -0.36 eV. It's the lowest in the other methods too."]}, "structures": [{"species": "Ru(PF3)3", "spin": "singlet", "spins_relaxed": ["singlet", "triplet"], "electronic_energies_of_other_low_spins_over_this_one_eV": {"triplet": {"ωB97M-V": 0.06, "PBE0-D3(BJ)": 0.01, "r²SCAN-D4": 0.02, "B2GP-PLYP-D3(BJ)": 0.26}}, "in_ωB97X-D3(BJ)": {"parts": [{"part": "Ru", "count": 1, "Hirshfeld_charge_e": 0.07}, {"part": "PF3", "count": 1, "distances_Å": {"Ru–P": 2.092}, "Hirshfeld_charge_e": 0.03}, {"part": "PF3", "count": 2, "distances_Å": {"Ru–P": 2.177}, "Hirshfeld_charge_e": -0.05}], "angles_degrees": {"P–Ru–P": [90, 132]}, "zero_point_energy_eV": 0.892, "atoms_Å": "Ru 0.000 0.000 0.000; F 2.487 0.656 1.814; P 1.109 1.192 1.314; F 0.486 1.534 2.705; F 1.563 2.626 0.920; F -1.371 2.892 0.180; P -1.689 1.358 0.200; F -2.778 1.435 1.334; F -2.672 1.305 -1.024; F 1.256 -0.399 -2.854; P 1.676 -0.027 -1.386; F 2.374 1.343 -1.684; F 3.001 -0.873 -1.325"}}, {"species": "Ru(PF3)3⁺", "spin": "doublet", "⟨S²⟩_in_ωB97M-V": 0.75, "spins_relaxed": ["doublet", "quartet"], "starts_relaxed": {"by the learned potential": 20, "by DFT": 4}, "in_ωB97X-D3(BJ)": {"parts": [{"part": "Ru", "count": 1, "Hirshfeld_charge_e": 0.28, "Hirshfeld_spin": 0.96}, {"part": "PF3", "count": 1, "distances_Å": {"Ru–P": 2.143}, "Hirshfeld_charge_e": 0.22, "Hirshfeld_spin": 0.01}, {"part": "PF3", "count": 2, "distances_Å": {"Ru–P": 2.306}, "Hirshfeld_charge_e": 0.25, "Hirshfeld_spin": 0.01}], "angles_degrees": {"P–Ru–P": [89, 90, 179]}, "zero_point_energy_eV": 0.914, "atoms_Å": "Ru 0.000 0.000 0.000; F 2.418 0.257 2.029; P 1.142 0.967 1.535; F 0.446 1.265 2.878; F 1.698 2.356 1.179; F -1.995 2.302 1.278; P -1.946 0.801 0.943; F -2.383 0.176 2.278; F -3.220 0.634 0.092; F 1.853 -1.356 -2.347; P 1.959 -0.793 -0.917; F 3.119 0.208 -1.065; F 2.651 -1.950 -0.179"}}, {"species": "Ru(PF3)3⁻", "spin": "doublet", "⟨S²⟩_in_ωB97M-V": 0.75, "starts_relaxed": {"by the learned potential": 16, "by DFT": 3}, "in_ωB97X-D3(BJ)": {"parts": [{"part": "Ru", "count": 1, "Hirshfeld_charge_e": -0.1, "Hirshfeld_spin": 0.68}, {"part": "PF3", "count": 2, "distances_Å": {"Ru–P": 2.134}, "Hirshfeld_charge_e": -0.33, "Hirshfeld_spin": 0.1}, {"part": "PF3", "count": 1, "distances_Å": {"Ru–P": 2.125}, "Hirshfeld_charge_e": -0.25, "Hirshfeld_spin": 0.13}], "angles_degrees": {"P–Ru–P": [97, 98, 117]}, "zero_point_energy_eV": 0.834, "atoms_Å": "Ru 0.000 0.000 0.000; F 3.228 0.294 0.973; P 1.799 0.959 0.633; F 1.847 1.957 1.890; F 2.427 2.006 -0.387; F -1.318 2.338 -1.685; P -1.631 1.257 -0.559; F -2.294 2.311 0.453; F -3.041 0.843 -1.220; F -0.169 -0.065 -3.263; P 0.628 -0.523 -1.962; F 2.044 -0.092 -2.547; F 0.756 -2.055 -2.419"}}], "notes_on_the_results": {"doubts": ["The triplet of Ru(PF3)3 lies too close to its singlet to be sure of its spin.", "The methods disagree on the spin of Ru(PF3)2: the singlet is lower in r²SCAN-D4 and B2GP-PLYP-D3(BJ), by up to 0.31 eV. The relaxed Ru(PF3)2 is taken as the triplet in every method.", "In ωB97M-V, Ru(PF3)3 at the anion's structure is a mixture of spins (⟨S²⟩ is 0.18, against 0.00 for a pure singlet), and no energy is corrected for that."]}, "run_times": ["ωB97X-D3(BJ) relaxations of a neutral species, with its vibrations, and its single points in four functionals and with spin–orbit coupling, and its ions at that structure, its Hartree–Fock orbitals and its dipole in small fields, in PySCF (13 atoms): 1,800 s on 16 vCPUs (AMD EPYC).", "search over the ions' shapes, conformers and spins, with the learned potential OrbMol-v2, 3 runs (4 to 13 atoms): 19 to 45 s each on 4 vCPUs (AMD EPYC, Intel Xeon).", "ωB97X-D3(BJ) relaxations of a cation, with its vibrations, and its single points in four functionals and with spin–orbit coupling, in PySCF (13 atoms): 2,431 s on 16 vCPUs (AMD EPYC).", "ωB97X-D3(BJ) relaxations of an anion, with its vibrations, and its single points in four functionals and with spin–orbit coupling, in PySCF (13 atoms): 3,611 s on 16 vCPUs (AMD EPYC).", "ωB97X-D3(BJ) relaxations of a neutral species, with its vibrations, and its single points in four functionals and with spin–orbit coupling, and its ions at that structure, its Hartree–Fock orbitals and its dipole in small fields, in PySCF (9 atoms): 1,914 s on 8 vCPUs (AMD EPYC).", "ωB97X-D3(BJ) relaxations of a cation, with its vibrations, and its single points in four functionals and with spin–orbit coupling, in PySCF (9 atoms): 1,557 s on 8 vCPUs (AMD EPYC).", "ωB97X-D3(BJ) relaxations of an anion, with its vibrations, and its single points in four functionals and with spin–orbit coupling, in PySCF (9 atoms): 2,433 s on 8 vCPUs (AMD EPYC).", "ωB97X-D3(BJ) relaxations of a neutral species, with its vibrations, and its single points in four functionals and with spin–orbit coupling, and its ions at that structure, its Hartree–Fock orbitals and its dipole in small fields, in PySCF (4 atoms): 63 s on 4 vCPUs (AMD EPYC).", "ωB97X-D3(BJ) relaxations of a cation, with its vibrations, and its single points in four functionals and with spin–orbit coupling, in PySCF (4 atoms): 135 s on 4 vCPUs (AMD EPYC).", "ωB97X-D3(BJ) relaxations of an anion, with its vibrations, and its single points in four functionals and with spin–orbit coupling, in PySCF (4 atoms): 226 s on 4 vCPUs (AMD EPYC).", "a repeat of two charges' ωB97M-V single points, for the orbital between them, in PySCF (13 atoms): 657 s on 16 vCPUs (AMD EPYC)."]}